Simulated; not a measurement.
{"formula": "Hf2BBi", "space_group": "P6_3/mmc", "property": "electric field gradients and quadrupole couplings", "method": {"name": "r²SCAN", "program": "dft", "known_error": "In our tests on 74 crystals, 83 quadrupole couplings of various elements lay typically 10% from the measured ones, and within 25% four times in five, though small ones can be far off."}, "notes": ["The gradients are for atoms at rest. Vzz is the tensor's principal value of largest size. A coupling is the size of eQVzz/h, for the isotope's tabulated quadrupole moment Q (Stone, IAEA, INDC(NDS)-0833, 2021, and for Bi arXiv:2503.19488). The gradients are calculated with harder PAW data than usual, which can change the gradients at elements other than Bi by about a tenth.", "Spin–orbit coupling is left out, which can move the gradients at and beside Hf and Bi. In our tests it moved some heavy elements' by next to nothing, and Bi's in Bi₂Se₃ by over half."], "caution": "Some of these results are doubtful; see the notes after them.", "structure": {"cell": {"a": 3.522, "c": 14.299}, "sites": [["Hf", "4f", "1/3", "2/3", 0.5855], ["B", "2a", 0, 0, 0], ["Bi", "2c", "1/3", "2/3", 0.25]], "relaxed_in": "r²SCAN", "starting_structure": "a calculated one from the Open Quantum Materials Database"}, "values": {"sites": {"Hf": {"Vzz_1e21_V_per_m2": 6.95, "asymmetry": 0.0, "isotope": "177Hf", "quadrupole_coupling_size_MHz": 566, "highest_NQR_line_MHz": 121}, "B": {"Vzz_1e21_V_per_m2": 0.1, "asymmetry": 0.0, "isotope": "11B", "quadrupole_coupling_size_MHz": 0.094, "highest_NQR_line_MHz": 0.047}, "Bi": {"Vzz_1e21_V_per_m2": -62.1, "asymmetry": 0.0, "Vzz_axis": "along c", "isotope": "209Bi", "quadrupole_coupling_size_MHz": 634, "highest_NQR_line_MHz": 106}}}, "ground_state": {"method": "r²SCAN", "program": "dft", "energy_above_hull_meV_per_atom": 0, "magnetic_order": "none"}, "notes_on_the_results": {"notes": ["By Löwdin's projections, Bi's p orbital along the axis of Vzz holds 1.33 electrons, and the two across it 1.07 each on average. These counts move charge from anions to cations, so they compare only between sites with like neighbours, and to about 0.03 electron. In our tests such counts followed large changes of a gradient, but not always those of about 10%.", "At Hf and B, a coarser mesh of k-points may change the gradient by up to a quarter, or by 0.04 × 10²¹ V/m² where it is small."]}, "run_times": {"this_property": ["r²SCAN single point with electric field gradients (8 atoms, 3,174 k-points, 800 eV cutoff): 29 s on 16 vCPUs (AMD EPYC).", "r²SCAN single point with electric field gradients (8 atoms, 1,620 k-points, 800 eV cutoff): 63 s on 4 vCPUs (AMD EPYC).", "r²SCAN single point (8 atoms, 784 k-points): 27 s on 4 vCPUs (Intel Xeon).", "Together these used 14 vCPU-minutes."]}}